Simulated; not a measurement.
{"formula": "AgBiZrS4", "space_group": "Imma", "property": "electric field gradients and quadrupole couplings", "method": {"name": "r²SCAN", "program": "dft", "known_error": "In our tests on 74 crystals, 83 quadrupole couplings of various elements lay typically 10% from the measured ones, and within 25% four times in five, though small ones can be far off."}, "notes": ["The gradients are for atoms at rest. Vzz is the tensor's principal value of largest size. A coupling is the size of eQVzz/h, for the isotope's tabulated quadrupole moment Q (Stone, IAEA, INDC(NDS)-0833, 2021, and for Bi arXiv:2503.19488). A site's number counts its element's sites in the structure's order. The gradients are calculated with harder PAW data than usual, which can change the gradients at elements other than Bi by about a tenth.", "Spin–orbit coupling is left out, which can move the gradients at and beside Bi. In our tests it moved some heavy elements' by next to nothing, and Bi's in Bi₂Se₃ by over half.", "The remaining notes are on the crystal's structure and ground state.", "r²SCAN puts Cu's and Ag's filled d levels too high, so such a compound's gap is typically 0.6 to 1.1 eV too narrow, and can close."], "caution": "Some of these results are doubtful; see the notes after them.", "structure": {"cell": {"a": 7.638, "b": 7.91, "c": 11.264}, "sites": [["Ag", "4e", 0, 0.25, 0.6313], ["Bi", "4a", 0, 0, 0], ["Zr", "4c", 0.25, 0.25, 0.25], ["S", "8h", 0, 0.0256, 0.2476], ["S", "8i", 0.2458, 0.25, 0.477]], "relaxed_in": "r²SCAN", "starting_structure": "a calculated one from the Alexandria database"}, "values": {"sites": {"Ag": {"Vzz_1e21_V_per_m2": 1.46, "asymmetry": 0.9}, "Bi": {"Vzz_1e21_V_per_m2": 8.22, "asymmetry": 0.91, "Vzz_axis": "towards a neighbouring S", "isotope": "209Bi", "quadrupole_coupling_size_MHz": 83.9, "highest_NQR_line_MHz": 13.0}, "Zr": {"Vzz_1e21_V_per_m2": -3.93, "asymmetry": 0.2, "isotope": "91Zr", "quadrupole_coupling_size_MHz": 16.7, "highest_NQR_line_MHz": 4.98}, "S1": {"Vzz_1e21_V_per_m2": 3.39, "asymmetry": 0.9, "isotope": "33S", "quadrupole_coupling_size_MHz": 5.69, "highest_NQR_line_MHz": 3.21}, "S2": {"Vzz_1e21_V_per_m2": -3.83, "asymmetry": 0.38, "isotope": "33S", "quadrupole_coupling_size_MHz": 6.42, "highest_NQR_line_MHz": 3.28}}}, "ground_state": {"method": "r²SCAN", "program": "dft", "energy_above_hull_meV_per_atom": 0, "magnetic_order": "none"}, "notes_on_the_results": {"notes": ["By Löwdin's projections, Bi's p orbital along the axis of Vzz holds 0.69 electrons, and the two across it 0.71 each on average. These counts move charge from anions to cations, so they compare only between sites with like neighbours, and to about 0.03 electron. In our tests an imbalance of under 0.2 electron followed the gradient poorly.", "Where the asymmetry is near 1, Vzz's sign and axis say little."]}, "run_times": {"this_property": ["r²SCAN single point with electric field gradients (14 atoms, 5×5×5 k-mesh, 800 eV cutoff): 39 s on 4 vCPUs (AMD EPYC).", "r²SCAN single point (14 atoms, 5×5×5 k-mesh): 20 s on 4 vCPUs (AMD EPYC).", "Together these used 3.9 vCPU-minutes."]}}